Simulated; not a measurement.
{"formula": "LaVGe3", "space_group": "P6_3/mmc", "property": "surface energy and work function", "of": {"face": "(1 0 -1 1)", "terminations": ["half a plane of Ge, with V at 0.21 Å beneath it as cut", "half a plane of Ge, with Ge at 1.20 Å beneath it as cut"]}, "method": {"name": "r²SCAN on a slab", "program": "dft", "known_error": "In our r²SCAN tests on four faces of Fe and Ni, work functions were 0.25 to 1.0 eV too low, and Fe's mean surface energy matched measurement; other magnets' are untested."}, "notes": ["The slab was started in the crystal's magnetic order, and no other was tried at the face.", "The surface stress is rough: in our test on one face of a metal, it went from 0.8 to 1.9 N/m with the mesh and the thickness.", "The moments are sizes, for each element's outermost atoms, however deep those lie. Each is within a sphere whose radius is about 0.4 of its atom's shortest bond, so a change in that bond at the face changes the value by that alone.", "The cut leaves half of one plane on each side, and a face that ends in a whole plane can have very different values.", "The cut breaks 20.1 La–Ge (3.15 to 3.26 Å), 6.0 Ge–Ge (2.56 Å), 6.0 V–Ge (2.58 Å) and 2.0 V–V (2.91 Å) bonds per nm², for the two new faces together.", "The slab's two sides differ, so its energy and stress are their means, and any pair of numbers is in the order of the terminations.", "The slab is bare and stoichiometric. A learned potential (PET-OMat) chose its cut and starting positions, from which r²SCAN relaxed it, with its middle held. A reconstruction may have been missed, and no other thickness was tried.", "The remaining notes are on the crystal's structure and ground state.", "r²SCAN can give a metal moments that are too large, or that the real one lacks, and can choose the wrong order."], "structure": {"cell": {"a": 6.26, "c": 5.814}, "sites": [["La", "2c", "1/3", "2/3", 0.25], ["V", "2a", 0, 0, 0], ["Ge", "6h", 0.803, 0.606, 0.25]], "relaxed_in": "r²SCAN", "starting_structure": "a calculated one from the Materials Project", "slab": {"atoms": 60, "thickness_A": 11.9, "surface_cell": {"a": 8.54, "b": 12.3, "gamma": 71.2}}}, "values": {"mean_surface_energy_J_per_m2": 1.37, "work_function_eV": [4.67, 4.23], "mean_tensile_surface_stress_averaged_over_directions_N_per_m": 1.3, "outer_atoms_move_out_from_slab_middle_A": [{"Ge": 0.01}, {"Ge": -0.12}], "moment_within_spheres_of_topmost_atoms_μB": [{"V": 1.5}, {"V": 1.39}], "their_moment_within_spheres_in_the_crystal_μB": [{"V": 1.59}, {"V": 1.59}]}, "ground_state": {"method": "r²SCAN", "program": "dft", "energy_above_hull_meV_per_atom": 0, "magnetic_order": "antiferromagnetic"}, "notes_on_the_results": {"notes": ["Another cut of this face gives 1.3 J/m², as the mean of its two sides."]}, "run_times": {"this_property": ["The learned potential PET-OMat, first guess at the structure, which DFT may not use (10 atoms): 12 s on 4 vCPUs (AMD EPYC).", "The learned potential PET-OMat, screening and relaxations of candidate slabs, 3 runs (at most 96 atoms): from 28 s (1 face) to 3.1 min (12 faces) on 16 vCPUs (AMD EPYC), summing to 4.4 min.", "r²SCAN relaxation in a fixed cell, 6 runs (spin-polarised, cell with vacuum): from 60 s (20 atoms, 36 k-points, 4 steps) to 6.8 min (60 atoms, 15 k-points, 5 steps) on 16 vCPUs (AMD EPYC), summing to 18 min.", "r²SCAN single point, 9 runs: from 23 s (20 atoms, 90 k-points, cell with vacuum) to 5.3 min (30 atoms, 81 k-points, spin-polarised, cell with vacuum) on 16 vCPUs (AMD EPYC), summing to 17 min.", "r²SCAN single point (60 atoms, 35 k-points, spin-polarised, cell with vacuum): 6.1 min on 32 vCPUs (AMD EPYC).", "Together these used 14 vCPU-hours.", "These runs were for 5 cuts of its faces together."]}}